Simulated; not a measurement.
{"formula": "PbGa2Cl2F6", "space_group": "P-3m1", "property": "effective masses", "method": {"name": "r²SCAN+rVV10 without spin–orbit coupling or phonons, as the bare bands' conductivity masses, averaged over each edge's carriers at 300 K", "program": "The DFT code and BoltzTraP2 26.3.1"}, "notes": ["A carrier's mass is the harmonic mean over directions.", "The distance to the next band is the least at one k-point, among the states within 0.1 eV of the edge.", "A density-of-states mass gives the effective density of states at 300 K, and can lie under the conductivity mass where a band isn't parabolic.", "Spin–orbit coupling on its heavy atoms can change the masses markedly.", "Spin–orbit coupling splits a degenerate valence top, and can make the holes' density-of-states mass lighter.", "The remaining notes are on the crystal's structure and ground state.", "Without spin–orbit coupling, the gap in r²SCAN+rVV10 of a halide of Tl or Pb is typically about 10% too narrow.", "With spin–orbit coupling a gap in r²SCAN+rVV10 is usually too narrow, so it needn't be nearer the real one than the gap without."], "caution": "Some of these results are doubtful; see the notes after them.", "structure": {"cell": {"a": 6.495, "c": 6.071}, "sites": [["Pb", "1a", 0, 0, 0], ["Ga", "2d", "1/3", "2/3", 0.3184], ["Cl", "2d", "1/3", "2/3", 0.6688], ["F", "6i", 0.1869, 0.8131, 0.2032]], "relaxed_in": "r²SCAN+rVV10", "starting_structure": "a calculated one from the Alexandria database"}, "values": {"electron_mass_mₑ": 0.84, "electron_masses_by_direction_mₑ": {"in the ab plane": 0.65, "along c": 2.1}, "electron_density_of_states_mass_mₑ": 0.96, "effective_density_of_conduction_states_at_300_K_per_cm3": 2.4e+19, "conduction_bottom_at": "A", "distance_to_the_next_conduction_band_eV": 1.62, "hole_mass_mₑ": 35, "hole_masses_by_direction_mₑ": {"in the ab plane": 40, "along c": 28}, "hole_density_of_states_mass_mₑ": 29, "effective_density_of_valence_states_at_300_K_per_cm3": 3.9e+21, "valence_top_at": "A", "distance_to_the_next_valence_band_eV": 0.0}, "ground_state": {"method": "r²SCAN+rVV10", "program": "dft", "energy_above_hull_meV_per_atom": 147, "magnetic_order": "none"}, "notes_on_the_results": {"notes": ["Two bands meet at the valence top, to within 5 meV."], "on_the_method": {"known_error": "We have no test on bands as narrow as its holes', whose masses depend strongly on the functional, and whose real carriers often hop as small polarons."}}, "run_times": {"this_property": ["r²SCAN+rVV10 single point with band energies (11 atoms, 48 k-points, bands at 42 k-points): 17 s on 4 vCPUs (Intel Xeon).", "r²SCAN+rVV10 single point with band energies, 4 runs (11 atoms, 48 k-points): from 8 s (bands at 185 k-points) to 15 s (bands at 320 k-points) on 16 vCPUs (Intel Xeon), summing to 44 s.", "BoltzTraP2, band interpolation and Boltzmann transport (11 atoms, 5 bands, 312 irreducible k-points): 5 s on 4 vCPUs (Intel Xeon).", "Together these used 13 vCPU-minutes."]}}